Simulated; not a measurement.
{"formula": "ScAgAu3", "space_group": "Cm", "property": "surface energy and work function", "of": {"face": "(0 0 1)", "terminations": ["half a plane of Au, with Ag at 0.91 Å beneath it as cut", "half a plane of Au, with Au at 1.00 Å and Sc at 1.88 Å beneath it as cut"]}, "method": {"name": "r²SCAN on a slab", "program": "dft", "known_error": "In our r²SCAN tests, work functions were 0.2 eV too low on average and up to 0.7 (37 faces of 16 crystals), and five elements' mean surface energies within 21% of measurement; compounds' are untested."}, "notes": ["The surface stress is rough: in our test on one face of a metal, it went from 0.8 to 1.9 N/m with the mesh and the thickness.", "The cut leaves half of one plane on each side, and a face that ends in a whole plane can have very different values.", "The cut breaks 21.2 Au–Au (2.90 to 3.02 Å), 18.6 Ag–Au (2.88 to 2.95 Å), 8.0 Sc–Au (2.90 to 2.93 Å) and 5.3 Sc–Ag (2.95 Å) bonds per nm², for the two new faces together.", "The slab's two sides differ, so its energy and stress are their means, and any pair of numbers is in the order of the terminations.", "The slab is bare and stoichiometric. A learned potential (PET-OMat) chose its cut and starting positions, from which r²SCAN relaxed it, with its middle held. A reconstruction may have been missed, and no other thickness was tried.", "The values leave out spin–orbit coupling."], "structure": {"cell": {"a": 9.269, "b": 4.068, "c": 6.56, "beta": 134.29}, "sites": [["Sc", "2a", 0, 0, 0], ["Ag", "2a", 0.1892, 0, 0.5937], ["Au", "2a", 0.3923, 0, 0.1875], ["Au", "2a", 0.593, 0, 0.7989], ["Au", "2a", 0.7911, 0, 0.4007]], "relaxed_in": "r²SCAN", "starting_structure": "a calculated one from the Open Quantum Materials Database", "slab": {"atoms": 30, "thickness_A": 14.1, "surface_cell": {"a": 5.06, "b": 7.66, "gamma": 103.5}}}, "values": {"mean_surface_energy_J_per_m2": 1.29, "work_function_eV": [4.43, 4.61], "mean_tensile_surface_stress_averaged_over_directions_N_per_m": 1.1, "outer_atoms_move_out_from_slab_middle_A": [{"Au": -0.29}, {"Au": -0.13}]}, "ground_state": {"method": "r²SCAN", "program": "dft", "energy_above_hull_meV_per_atom": 35, "magnetic_order": "none"}, "notes_on_the_results": {"notes": ["Another cut of this face gives 1.32 J/m², as the mean of its two sides."]}, "run_times": {"this_property": ["The learned potential PET-OMat, first guess at the structure, which DFT may not use (5 atoms): 7 s on 4 vCPUs (AMD EPYC).", "The learned potential PET-OMat, screening and relaxations of candidate slabs, 3 runs (at most 112 atoms): from 26 s (1 face) to 74 s (15 faces) on 16 vCPUs (AMD EPYC), summing to 2.1 min.", "r²SCAN relaxation in a fixed cell, 4 runs (cell with vacuum, 4 steps): from 36 s (15 atoms, 81 k-points) to 1.8 min (30 atoms, 40 k-points) on 16 vCPUs (Intel Xeon), summing to 5.5 min.", "r²SCAN single point, 8 runs: from 26 s (5 atoms, 14×14×14 k-mesh) to 2.4 min (30 atoms, 88 k-points, cell with vacuum) on 16 vCPUs (Intel Xeon), summing to 9.0 min.", "Together these used 4.4 vCPU-hours.", "These runs were for 4 cuts of its faces together."]}}